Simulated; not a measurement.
{"formula": "BaLa2O4", "space_group": "Cmcm", "property": "dielectric response", "method": {"name": "r²SCAN perturbation theory, at 0 K", "program": "dft", "known_error": "In our tests against measurements, in r²SCAN, electronic permittivities of main-group and closed-shell compounds were typically 4% too high (65 crystals), and static ones from 20 to 40 were 16% off (20, mostly measured at room temperature)."}, "notes": ["The indices and the reflectance, at normal incidence, hold well below the gap and above the vibrations, and the polarisability is by Clausius and Mossotti's relation. A single permittivity is a mean over directions, and the single index and the reflectance follow from the mean electronic permittivity. The principal indices are listed lowest first, and the birefringence is their spread.", "Tensors have x along a and y in the plane of a and b, and a Born tensor is that of the atom at its site's listed position, with a row for each direction of the field. An element's sites are numbered in the structure's order.", "The listed frequencies are harmonic, at Γ and transverse, with each degenerate set given once. Stability away from Γ wasn't calculated.", "The remaining notes are on the crystal's structure and ground state.", "The gap in r²SCAN is typically 20 to 30% too narrow, by our tests."], "caution": "The crystal's structure or ground state is in some doubt; see the notes after the results.", "values": {"static_permittivity": 27.8, "electronic_permittivity": 4.11, "ionic_permittivity": 23.7, "refractive_index": 2.03, "principal_refractive_indices": [1.978, 2.045, 2.058], "birefringence": 0.08, "reflectance_below_the_gap": 0.115, "electronic_polarisability_Å3_per_formula_unit": 15.6, "static_permittivity_tensor": [[31.1, 0, 0], [0, 24.3, 0], [0, 0, 28.0]], "electronic_permittivity_tensor": [[4.24, 0, 0], [0, 4.18, 0], [0, 0, 3.91]], "born_charges_e": [{"site": "Ba", "mean": 2.66, "tensor": [[2.8, 0, 0], [0, 2.76, 0], [0, 0, 2.41]]}, {"site": "La", "mean": 4.04, "tensor": [[4.2, 0, 0], [0, 4.1, 0.44], [0, 0.54, 3.82]]}, {"site": "O1", "mean": -2.67, "tensor": [[-3.17, 0, 0], [0, -2.87, 0.65], [0, 0.55, -1.97]]}, {"site": "O2", "mean": -2.75, "tensor": [[-2.07, 0, 0], [0, -2.69, 0], [0, 0, -3.51]]}, {"site": "O3", "mean": -2.66, "tensor": [[-2.98, 0, 0], [0, -2.7, 0], [0, 0.05, -2.29]]}], "infrared_active_frequencies_cm-1": [43, 65, 95, 112, 120, 180, 188, 200, 226, 227, 238, 254, 275, 298, 325, 435, 485, 494], "permittivity_that_each_adds": [3.24, 0.1, 1.23, 0.24, 0.64, 8.64, 0.22, 3.08, 0.03, 2.68, 1.3, 1.69, 0.17, 0.08, 0.33, 0.0, 0.0, 0.02], "other_optical_frequencies_cm-1": [31, 58, 76, 78, 91, 96, 122, 155, 186, 190, 207, 216, 272, 273, 274, 279, 281, 300, 327, 416, 516], "highest_polar_longitudinal_frequency_cm-1": 524}, "structure": {"cell": {"a": 3.632, "b": 12.032, "c": 11.789}, "sites": [["Ba", "4c", 0, 0.1131, 0.25], ["La", "8f", 0, 0.3674, 0.0729], ["O", "4a", 0, 0, 0], ["O", "4c", 0, 0.4585, 0.25], ["O", "8f", 0, 0.2628, 0.6053]], "relaxed_in": "r²SCAN", "starting_structure": "a calculated one from the Alexandria database"}, "ground_state": {"method": "r²SCAN", "program": "dft", "energy_above_hull_meV_per_atom": 40, "magnetic_order": "none"}, "notes_on_the_results": {"notes": ["Of the 23.7 that the ions add to the mean permittivity, 8.64 comes from the vibration at 180 cm⁻¹ (kinetic energy 87% O), 3.24 from that at 43 cm⁻¹ (55% La, 28% O and 17% Ba) and 3.08 from that at 200 cm⁻¹ (68% O and 26% La). The polar vibrations' mean frequency, weighted by what each adds and taken over inverse squares, is 98 cm⁻¹.", "The lowest optical vibration's kinetic energy is 90% La and 10% O, and the highest one's 95% O.", "The structure's symmetry forbids piezoelectricity.", "The remaining notes are on the crystal's structure and ground state.", "The crystal lies 40 meV per atom above another structure of this formula, one from the Materials Project in space group Pnma."]}, "run_times": {"this_property": ["r²SCAN DFPT Γ-point phonons, permittivity and Born charges with their ground state (14 atoms, 48 k-points, further k-points of its own for the field's response): 36 s on 16 vCPUs (AMD EPYC)."]}}